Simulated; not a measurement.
{"formula": "Sr2CaAsN", "space_group": "Imma", "property": "large polarons", "method": {"name": "r²SCAN+rVV10, by Fröhlich's model and Feynman's solution of it, from the band masses, the Born charges and the vibrations at Γ, with the response to a field in r²SCAN", "program": "dft", "known_error": "In our tests on six simple semiconductors and halides, the electrons' coupling lay within 20% of the value that follows from measurements in five (listed by Devreese, arXiv:cond-mat/0004497) and was half of it in CuCl (whose measured phonon we took from memory), and holes, edges of d or f bands and compounds of Pb, Bi or Po weren't tested."}, "notes": ["Spin–orbit coupling is left out. Where an edge is made of the levels of As, other than s levels, it can change that carrier's mass severalfold, and the other values change with the mass.", "Masses are in electron masses, at the polar phonons' energy from each band edge, and α is the Fröhlich coupling. The model leaves out short-range forces, which can trap a carrier whatever its α."], "caution": "Some of these results are doubtful; see the notes after them.", "structure": {"cell": {"a": 7.134, "b": 9.409, "c": 7.241}, "sites": [["Sr", "8g", 0.25, 0.0302, 0.25], ["Ca", "4e", 0, 0.25, 0.9323], ["As", "4e", 0, 0.25, 0.516], ["N", "4a", 0, 0, 0]], "relaxed_in": "r²SCAN+rVV10", "starting_structure": "a calculated one, made by putting other elements into a structure from the Materials Project or the Crystallography Open Database and relaxing it with the learned potential PET-OMat"}, "values": {"electron_frohlich_coupling": null, "electron_polaron_binding_meV": null, "electron_polaron_mass_m_e": null, "hole_frohlich_coupling": null, "hole_polaron_binding_meV": null, "hole_polaron_mass_m_e": null, "mean_longitudinal_polar_phonon_meV": null}, "ground_state": {"method": "r²SCAN+rVV10", "program": "dft", "energy_above_hull_meV_per_atom": 16, "magnetic_order": "none"}, "notes_on_the_results": {"notes": ["A vibration at Γ is imaginary, at 44i cm⁻¹, so the crystal would distort. That vibration's kinetic energy is 47% Ca, 40% Sr and 14% As.", "ε∞ is 7.46. What follows is for the undistorted crystal, and leaves out any vibration that stays imaginary with the long wave's own field. By the others, 1/ε∞ − 1/ε₀, as a mean over directions, is 0.106. The longitudinal polar modes that screen most lie between 8 and 54 meV. One mean stands for them only roughly. Of all this, only ε∞ counts as a value.", "Electrons, at Γ: the conductivity mass is 0.22, and α uses ⟨√m⟩² = 0.24. Summed over the polar modes, α is 1.17, and with a mean phonon of 30 meV the length √(ħ/2mω) is 23.1 Å. The polaron is bound by 35.4 meV, and its mass is 0.28. With the band's anisotropy, the coupling is taken to add to the polaron's mass as α = 1.30 would in a round band. By direction and band, the masses run from about 0.15 to 0.52 or more, so one mass stands for them only roughly. None of these numbers for the electrons counts as a value, since the crystal would distort.", "Holes, at Γ: the conductivity mass is 0.33, and α uses ⟨√m⟩² = 0.40. Summed over the polar modes, α is 1.48, and with a mean phonon of 30 meV the length √(ħ/2mω) is 17.8 Å. The polaron is bound by 45.5 meV, and its mass is 0.49. With the band's anisotropy, the coupling is taken to add to the polaron's mass as α = 1.97 would in a round band. By direction and band, the masses run from about 0.15 to 0.73 or more, so one mass stands for them only roughly. None of these numbers for the holes counts as a value, since the crystal would distort.", "With so narrow a calculated gap, ε∞ and a light band's mass can be far off, and the polarons' values with them.", "The remaining notes are on the crystal's structure and ground state.", "At its size, the gap in r²SCAN+rVV10 is typically 20 to 40% too narrow, by our tests, and can be under half the real one."]}, "run_times": {"this_property": ["r²SCAN+rVV10 finite-difference Γ-point phonons with their ground state (10 atoms, 192 k-points): 8 s on one H100 GPU.", "r²SCAN DFPT permittivity and Born charges with their ground state (10 atoms, 192 k-points, further k-points of its own for the field's response): 6.1 min on 4 vCPUs (Intel Xeon Platinum 8259CL).", "r²SCAN+rVV10 single point with band energies (10 atoms, 108 k-points, bands at 56 k-points): 9 s on 16 vCPUs (AMD EPYC).", "Together these used 27 vCPU-minutes and 8 s of an H100."]}}